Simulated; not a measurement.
{"formula": "LiBaCoF6", "space_group": "P2_1/c", "property": "magnetic ground state among collinear orders", "method": {"name": "r²SCAN+U (U = 2.3 eV on Co)", "program": "dft", "known_error": "On oxides and halides with a U in our tests, it told rightly whether a magnet has a net moment or is an antiferromagnet in 158 of 184, missed measured ordered moments by 0.3 μB on average, and gave an order to 10 of 11 that really have none. Its competing phases and elements may have used any of our builds. Put on one zero, their energies agreed within 0.13 meV per atom in nine of ten, but about one magnetic run in fifty ended in another state."}, "notes": ["The moments are spins alone, and a site's is that within a sphere whose radius is about 0.4 of its atom's shortest bond.", "A label such as F1 counts that element's sites, in the structure's order.", "In our tests on five chlorides and bromides, the gap in r²SCAN with a U was up to 1.5 eV too narrow. We have tested no fluoride, whose gap may be several eV too narrow."], "caution": "Some of these results are doubtful; see the notes after them.", "structure": {"cell": {"a": 5.543, "b": 10.188, "c": 8.36, "beta": 91.28}, "sites": [["Li", "4e", 0.2324, 0.0772, 0.1944], ["Ba", "4e", 0.3126, 0.6996, -0.005], ["Co", "4e", 0.2242, 0.08, 0.768], ["F", "4e", 0.1037, 0.6309, 0.6863], ["F", "4e", 0.1075, 0.6007, 0.2852], ["F", "4e", 0.1423, 0.0999, 0.5519], ["F", "4e", 0.3234, 0.0909, 0.979], ["F", "4e", 0.3785, 0.2457, 0.2494], ["F", "4e", 0.4819, 0.5023, 0.8156]], "relaxed_in": "r²SCAN+U (U = 2.3 eV on Co)", "starting_structure": "a measured one from the Crystallography Open Database"}, "values": {"magnetic_order": "antiferromagnetic", "kind_of_order_is_decided_in_this_method": true, "net_moment_μB_per_formula_unit": 0.0, "site_moments_μB": {"Co": [3.11, -3.11], "F1": [0.09, -0.09], "F2": [0.08, -0.08], "F3": [0.15, -0.15], "F4": [0.15, -0.15], "F5": [0.07, -0.07], "F6": [0.08, -0.08]}, "list_of_orders": [{"order": "the ground state's order (spins opposed in all of the Co–Co pairs at 4.93 Å, all at 5.15 Å and all at 5.43 Å)", "energy_meV_per_magnetic_atom": -0.8}, {"order": "spins opposed in none of the Co–Co pairs at 4.93 Å, all at 5.15 Å and all at 5.43 Å", "energy_meV_per_magnetic_atom": -0.5}, {"order": "spins opposed in all of the Co–Co pairs at 4.93 Å, all at 5.15 Å and none at 5.43 Å", "energy_meV_per_magnetic_atom": -0.5}, {"order": "spins opposed in none of the Co–Co pairs at 4.93 Å, none at 5.15 Å and all at 5.43 Å", "energy_meV_per_magnetic_atom": -0.2}, {"order": "parallel spins", "energy_meV_per_magnetic_atom": 0}]}, "ground_state": {"method": "r²SCAN+U", "program": "dft", "energy_above_hull_meV_per_atom": 2}, "notes_on_the_results": {"notes": ["By their coarse meshes of k-points, the list's energies can be several meV off.", "The lowest orders that were compared lie within 1 meV per magnetic atom of each other, so in this method the crystal would order only below about 10 K, if at all, unless other pairs of spins couple more strongly.", "Spins are opposed in all of the Co–Co pairs at 4.93 Å and in all at 5.15 Å. The spins form alternating (001) layers, 4.2 Å apart.", "This is the lowest state found from 12 collinear starts. The list's distances and energies, per Co, are from rougher runs with fewer k-points, on one structure close to the final one. With the two compared states relaxed and with the full k-points, this state lies 0.8 meV per Co below parallel spins. The list leaves out further states, from +0.1 up.", "The electrons with a U may settle in several states, and this is the lowest that a search found in this cell."]}}